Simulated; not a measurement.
{"formula": "Zr5CoSb3", "space_group": "P6_3/mcm", "property": "magnetic ordering temperature, exchange couplings and magnons", "method": {"name": "r²SCAN linear response, with a classical Monte Carlo", "program": "The DFT code and UppASD 6.0.2"}, "notes": ["The spins are turned slightly, with all the electrons free to relax, and the energy is mapped on E = −Σ J e·e over pairs of unit vectors, so a positive J favours parallel spins.", "The model leaves out anisotropy, which can hold a collinear order against a small gain.", "The Curie–Weiss temperature is much rougher than an ordering temperature, and can have the wrong sign where couplings compete.", "A coupling's neighbours are the number of such pairs that an atom of its first site has, on average.", "An element's sites are numbered as they come in the structure.", "The values leave out spin–orbit coupling.", "The remaining notes are on the crystal's structure and ground state.", "r²SCAN puts the magnetic metals Cr, Fe and Co too low in energy beside many of their compounds, so one that has been made can seem unstable, most of all where that element is among its competing phases.", "r²SCAN can give a metal moments that are too large, or that the real one lacks, and can choose the wrong order."], "caution": "Some of these results are doubtful; see the notes after them.", "structure": {"cell": {"a": 8.632, "c": 5.774}, "sites": [["Zr", "4d", "1/3", "2/3", 0], ["Zr", "6g", 0.2537, 0, 0.25], ["Co", "2b", 0, 0, 0], ["Sb", "6g", 0.6097, 0, 0.25]], "relaxed_in": "r²SCAN", "starting_structure": "a calculated one from the Materials Project"}, "values": {"neel_temperature_K": null, "mean_field_temperature_K": null, "curie_weiss_temperature_K": -153, "model_keeps_the_order": false, "magnon_bandwidth_meV": null, "mean_spins_with_what_they_induce_μB": {"Co": 1.29}, "chief_couplings": [{"pair": "Co–Co", "distance_Å": 2.89, "neighbours": 2, "spins": "opposed", "J_meV": -32.3}, {"pair": "Co–Co", "distance_Å": 8.63, "neighbours": 6, "spins": "parallel", "J_meV": 3.0}, {"pair": "Co–Co", "distance_Å": 8.66, "neighbours": 2, "spins": "opposed", "J_meV": 6.3}, {"pair": "Co–Co", "distance_Å": 9.1, "neighbours": 12, "spins": "opposed", "J_meV": -0.39}, {"pair": "Co–Co", "distance_Å": 10.38, "neighbours": 6, "spins": "parallel", "J_meV": 0.8}, {"pair": "Co–Co", "distance_Å": 10.38, "neighbours": 6, "spins": "parallel", "J_meV": -0.8}, {"pair": "Co–Co", "distance_Å": 11.55, "neighbours": 2, "spins": "parallel", "J_meV": -1.8}]}, "ground_state": {"method": "r²SCAN", "program": "dft", "energy_above_hull_meV_per_atom": 17, "magnetic_order": "antiferromagnetic"}, "notes_on_the_results": {"notes": ["With all its spins parallel, the crystal lies 7.2 meV per spin above this order in r²SCAN, which is far less than in the model. So its spins don't follow the model, and none of these values can be relied on.", "In this calculation it is a metal. The moment on Zr1 (0.12 μB) counts as induced, and not as a spin. Induced moments are by Hirshfeld's partitioning.", "All of one atom's couplings add up to: Co +72.2 meV. In such a sum each counts as positive where it favours this order. The model fades them out between 12 and 24 Å, and each sum is of the faded ones, though the chief couplings are given whole. In the model, parallel spins lie 56 meV per spin above this order, with the structure held.", "Cooled in UppASD, the model ends in a spiral or canted state, 4.3 meV per spin below this order. That gain is 10.6% of the cooled state's energy. In that state the Co–Co pairs at 2.89 Å that are opposed in this order have a mean cosine of −0.78, and the Co–Co pairs at 8.66 Å that are opposed in this order have a mean cosine of +0.43.", "In a classical Monte Carlo (UppASD) the cooled state orders at 161 K, against 309 K in mean field. Since that state isn't the collinear order that was calculated, neither of its temperatures is given as a value. Couplings from small turns may not hold so far from the calculated order, so they suggest only that turning some spins would lower it.", "The response is on a k-mesh of 324 points, with a smearing of 0.1 eV.", "A metal's distant couplings converge slowly. In our test on 142 metals of up to 16 atoms, by the force theorem, a k-mesh 1.5 times as fine, with the couplings faded out by 36 Å, changed the mean-field temperature by a median 1%. It changed those stiffnesses and magnon speeds that we would give as values by a median 3%, and one in ten by over 14%, and it reversed the order's stability against small turns in 9 of the metals."]}, "run_times": {"this_property": ["r²SCAN single point (18 atoms, 80 k-points, spin-polarised, light settings): 28 s on 4 vCPUs (AMD EPYC).", "r²SCAN single point with exchange couplings (18 atoms, 324 k-points, spin-polarised): 6.5 min on 16 vCPUs (Intel Xeon).", "UppASD, classical Heisenberg Monte Carlo temperature scan with the model's ground state (2 spins and 310 couplings per cell, supercells of some thousands of spins): 3.6 min on 2 vCPUs (Intel Xeon).", "Together these used 1.9 vCPU-hours."]}}